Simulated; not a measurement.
{"material": "amorphous Ti₈₆Te₁₄ oxide", "family": "optical oxide films and glasses", "design": {"base": "Ti", "second": "Te", "second_percent": 14, "third": null, "third_percent": 0, "fourth": null, "fourth_percent": 0}, "nominal_atomic_percent": {"O": 66.67, "Te": 4.67, "Ti": 28.67}, "method": "One cell of this glass, which learned potentials quenched from the melt and DFT then relaxed. One cell's values scatter about the glass's. Springs kept the hot anions from pairing. So fast a quench leaves more disorder than a real glass has, and the composition may really crystallise or unmix. VASP then calculated the cells in r²SCAN+rVV10 at one k-point, without spin. A cell counts as relaxed if no force is over 0.15 eV/Å. A learned potential proposes how the ions follow a strain or a field, and directions in which it slides are pinned. That can leave one cell's modulus a fifth too high. The moduli are Voigt's averages, an upper bound. Neighbours are counted within 1.32 times the cation's usual distance to its three nearest anions, and their means are over the cations. The mean bond length averages each kind of bond's median. The formation energy is from the elements' crystals and molecules, whose runs had their own cutoff and k-meshes, with no correction. The electrons' responses are plain r²SCAN's. The spectrum is of independent electrons on a finer mesh, with the empty bands raised by HSE06's shift. Tauc's line is fitted where α is 30,000 to 200,000 per cm, and no gap is given where it ends well below the cells' lowest transitions. The index is at 633 nm, from ε∞ in a finite field, with that spectrum's dispersion.", "check_against_measurements": {"summary": "Against measurements on dense films and bulk glasses of oxides and oxynitrides, this method's mean error, and its root-mean-square error in a change, were: density 1% low and 5% (45 cases); Young's modulus 18% low and 21% (29 cases); index 1% high and 3% (34 cases); dielectric constant κ 3% low and 37% (76 cases); Tauc gap 13% low and 23% (31 cases, and 1 with no value). Over amorphous materials of all sorts, they were 1% high and 2% for 50 bond lengths, and 1% high and 13% for 53 coordination numbers. No formation energy or thermal conductivity was compared.", "properties": {"density": {"bar": "met", "least_change_taken_as_resolved": "12%"}, "Young's modulus": {"bar": "missed, with an error in a change of 21% (23% among films), against a bar of 11% and 64% for predicting no change", "least_change_taken_as_resolved": "26%"}, "refractive index": {"bar": "missed, with an error in a change of 4.1% among films, against a bar of 3.5% and 19% for predicting no change", "least_change_taken_as_resolved": "7%"}, "dielectric constant κ": {"bar": "missed, with an error in a change of 37% (45% among films), against a bar of 15% and 90% for predicting no change", "least_change_taken_as_resolved": "57%"}, "Tauc gap": {"bar": "missed, with an error in a change of 23%, against a bar of 9% and 39% for predicting no change", "least_change_taken_as_resolved": "26%"}, "mean bond length": {"bar": "missed, with an error in a change of 2.7% among films, against a bar of 2% and 22% for predicting no change", "least_change_taken_as_resolved": "4%"}, "mean coordination number": {"bar": "missed, with an error in a change of 13% (15% among films), against a bar of 10% and 69% for predicting no change", "least_change_taken_as_resolved": "17%"}}}, "atoms_in_the_cell": {"O": 66, "Te": 4, "Ti": 29}, "density_g_per_cm3": 4.186, "youngs_modulus_gpa": 103.893, "mean_coordination": 5.455, "mean_bond_length_angstrom": 1.939, "formation_energy_ev_per_atom": -3.015, "bulk_modulus_gpa": 90.06, "shear_modulus_gpa": 39.723, "failures": [], "structure_from_the_learned_potential": {"cubic_cell_side_angstrom": 10.531, "positions_angstrom": {"O": [[8.044, 4.848, 1.462], [7.393, 10.283, 0.448], [1.599, 9.972, 3.953], [9.645, 9.672, 8.927], [3.505, 8.78, 10.162], [6.611, 1.904, 1.816], [8.063, 2.455, 10.146], [0.063, 5.908, 0.423], [9.744, 7.984, 5.245], [10.418, 2.176, 5.878], [2.381, 4.64, 0.822], [3.635, 0.782, 5.534], [7.173, 7.763, 4.494], [1.42, 8.99, 1.529], [6.958, 4.435, 8.801], [7.475, 0.514, 8.219], [0.624, 4.119, 2.768], [1.6, 10.494, 9.793], [8.944, 10.092, 6.256], [5.46, 4.749, 6.386], [4.077, 8.613, 3.323], [1.103, 9.496, 7.09], [3.511, 0.31, 8.309], [9.795, 0.163, 0.765], [5.204, 1.063, 10.475], [9.472, 8.168, 0.544], [4.449, 3.142, 8.391], [5.529, 1.749, 6.783], [8.952, 5.695, 9.305], [4.577, 6.214, 0.016], [7.121, 7.104, 10.054], [1.096, 7.951, 9.344], [9.622, 1.761, 8.391], [5.257, 6.299, 2.747], [1.892, 7.438, 4.685], [5.087, 0.512, 3.429], [1.941, 2.519, 8.146], [0.027, 4.127, 8.346], [2.008, 5.307, 8.966], [7.053, 9.759, 2.932], [4.849, 3.729, 1.574], [0.204, 3.036, 0.25], [3.193, 5.013, 3.599], [4.524, 6.924, 5.466], [5.417, 8.677, 1.185], [0.521, 4.922, 5.817], [3.306, 7.866, 7.577], [9.088, 2.5, 2.669], [5.227, 2.903, 4.403], [2.737, 3.246, 5.962], [5.551, 6.672, 8.141], [6.369, 9.895, 5.685], [2.735, 6.855, 2.002], [7.704, 7.513, 1.96], [7.687, 1.508, 5.023], [10.416, 6.925, 7.374], [2.631, 2.037, 3.329], [7.927, 8.081, 7.593], [2.777, 2.271, 0.045], [5.611, 9.148, 8.708], [9.457, 9.553, 3.304], [3.587, 0.037, 1.588], [0.167, 6.955, 2.855], [8.912, 5.162, 4.111], [7.937, 3.014, 7.132], [8.264, 5.635, 6.695]], "Te": [[5.985, 2.841, 0.271], [4.061, 6.084, 7.09], [0.376, 2.396, 2.046], [7.873, 3.955, 3.14]], "Ti": [[8.745, 3.549, 8.768], [3.601, 1.833, 7.265], [0.504, 8.451, 3.851], [0.946, 3.395, 6.706], [5.755, 0.178, 1.711], [8.045, 9.299, 4.643], [7.451, 6.32, 8.21], [5.885, 1.224, 5.015], [3.513, 3.352, 4.253], [8.569, 6.496, 0.6], [2.393, 9.131, 8.361], [1.7, 3.576, 9.726], [3.297, 0.643, 10.282], [0.409, 9.329, 0.011], [10.0, 8.791, 7.292], [6.138, 7.828, 2.928], [0.424, 6.151, 9.002], [3.16, 0.313, 3.85], [8.891, 1.468, 6.569], [8.51, 9.401, 1.625], [5.345, 7.847, 9.965], [6.809, 9.555, 7.461], [9.643, 6.045, 5.638], [8.688, 0.65, 9.657], [3.234, 8.664, 1.475], [3.432, 6.939, 3.998], [4.01, 5.357, 1.453], [6.015, 3.485, 7.45], [1.109, 5.697, 1.894]]}}, "structure_relaxed_by_dft": {"cubic_cell_side_angstrom": 10.543, "positions_angstrom": {"O": [[8.061, 4.864, 1.497], [7.373, 10.292, 0.439], [1.59, 9.964, 3.956], [9.67, 9.683, 8.928], [3.489, 8.589, 10.176], [6.618, 1.9, 1.865], [8.036, 2.435, 10.14], [0.061, 5.903, 0.4], [9.76, 7.998, 5.215], [10.451, 2.212, 5.931], [2.376, 4.681, 0.779], [3.599, 0.718, 5.592], [7.183, 7.749, 4.486], [1.382, 8.97, 1.561], [6.98, 4.479, 8.807], [7.523, 0.495, 8.16], [0.668, 4.091, 2.748], [1.661, 10.453, 9.862], [9.049, 10.142, 6.19], [5.467, 4.729, 6.421], [4.036, 8.621, 3.319], [1.14, 9.525, 7.131], [3.524, 0.319, 8.346], [9.785, 0.163, 0.732], [5.203, 1.157, 10.512], [9.474, 8.168, 0.541], [4.511, 3.087, 8.458], [5.532, 1.755, 6.757], [8.967, 5.721, 9.301], [4.677, 6.124, 0.024], [7.146, 7.125, 10.043], [1.084, 7.965, 9.349], [9.649, 1.758, 8.428], [5.244, 6.309, 2.747], [1.863, 7.433, 4.664], [5.078, 0.493, 3.434], [1.989, 2.566, 8.175], [0.033, 4.135, 8.373], [2.001, 5.335, 8.935], [7.05, 9.771, 2.928], [4.742, 3.656, 1.648], [0.135, 3.072, 0.241], [3.176, 5.018, 3.598], [4.521, 6.907, 5.46], [5.408, 8.685, 1.193], [0.557, 4.958, 5.854], [3.311, 7.877, 7.55], [9.113, 2.541, 2.676], [5.227, 2.897, 4.395], [2.772, 3.22, 5.961], [5.564, 6.722, 8.113], [6.429, 9.934, 5.668], [2.741, 6.842, 1.989], [7.691, 7.534, 1.945], [7.714, 1.581, 5.029], [10.399, 6.971, 7.371], [2.652, 1.987, 3.355], [7.912, 8.148, 7.56], [2.672, 2.307, 0.136], [5.604, 9.191, 8.793], [9.451, 9.537, 3.277], [3.604, 0.017, 1.52], [0.145, 6.932, 2.82], [8.975, 5.153, 4.129], [7.965, 3.016, 7.183], [8.277, 5.664, 6.692]], "Te": [[5.981, 2.897, 0.374], [4.085, 6.091, 7.093], [0.363, 2.394, 2.008], [7.908, 3.973, 3.177]], "Ti": [[8.758, 3.559, 8.821], [3.628, 1.827, 7.269], [0.506, 8.468, 3.78], [0.984, 3.426, 6.723], [5.746, 0.177, 1.708], [8.076, 9.277, 4.65], [7.477, 6.346, 8.203], [5.938, 1.244, 4.998], [3.514, 3.343, 4.223], [8.578, 6.508, 0.595], [2.438, 9.144, 8.38], [1.656, 3.625, 9.737], [3.29, 0.743, 10.304], [0.388, 9.323, 10.541], [10.03, 8.843, 7.271], [6.128, 7.833, 2.93], [0.418, 6.189, 9.003], [3.177, 0.274, 3.905], [8.917, 1.476, 6.593], [8.484, 9.407, 1.614], [5.34, 7.836, 9.994], [6.752, 9.567, 7.48], [9.681, 6.08, 5.648], [8.693, 0.655, 9.66], [3.2, 8.664, 1.466], [3.405, 6.931, 3.998], [4.014, 5.347, 1.454], [6.042, 3.475, 7.491], [1.102, 5.691, 1.882]]}}, "run_times": ["melt and quench on the learned potential PET-MAD-S 1.6 (with VASP's single points, to correct its pressure), 6 runs (99 to 102 atoms): 6,008 to 8,518 s each on 4 vCPUs (AMD EPYC, Intel Xeon).", "r²SCAN+rVV10 relaxation in VASP, 6 runs (99 to 102 atoms): 580 to 1,631 s each on 16 vCPUs (AMD EPYC, Intel Xeon).", "r²SCAN response to a field in VASP, 4 runs (99 to 102 atoms): 1,293 to 2,056 s each on 16 vCPUs (AMD EPYC, Intel Xeon).", "r²SCAN+rVV10 force constants in VASP, 4 runs (99 to 102 atoms): 550 to 720 s each on 16 vCPUs (AMD EPYC).", "r²SCAN+rVV10 elastic constants in VASP, 6 runs (99 to 102 atoms): 1,005 to 2,178 s each on 16 vCPUs (AMD EPYC, Intel Xeon).", "HSE06 levels in VASP, 4 runs (99 to 102 atoms): 255 to 362 s each on 16 vCPUs (AMD EPYC).", "r²SCAN optical spectrum in VASP, 4 runs (99 to 102 atoms): 636 to 1,373 s each on 16 vCPUs (AMD EPYC)."]}